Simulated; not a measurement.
{"formula": "LaMgGeBr", "space_group": "R-3m", "property": "band gap under pressure", "method": {"name": "r²SCAN+rVV10, from cells of slightly less and more volume with the shape and atoms relaxed, at 0 K", "program": "dft", "known_error": "In our tests of r²SCAN on nine mostly stiff crystals without moments, the gap's dE/d ln V was on average 1.0 eV from the measured one and its dE/dP 7 meV per GPa, though a soft crystal's error per GPa can be many times that."}, "notes": ["Its molecules, chains or layers are only weakly bound to one another, so the modulus, and any slope per GPa, is rough."], "caution": "The crystal's structure or ground state is in some doubt; see the notes after the results.", "values": {"gap_slope_with_pressure_meV_per_GPa": -42.4, "gap_slope_with_log_volume_eV": 1.18, "least_direct_gap_slope_with_log_volume_eV": 1.05, "hydrostatic_bulk_modulus_GPa": 27.7}, "structure": {"cell": {"a": 4.45, "c": 40.224}, "sites": [["La", "6c", 0, 0, 0.0866], ["Mg", "6c", 0, 0, 0.3104], ["Ge", "6c", 0, 0, 0.3797], ["Br", "6c", 0, 0, 0.2029]], "relaxed_in": "r²SCAN+rVV10", "starting_structure": "a calculated one from the Alexandria database"}, "ground_state": {"method": "r²SCAN+rVV10", "program": "dft", "energy_above_hull_meV_per_atom": 0, "band_gap_eV": 1.09, "magnetic_order": "none"}, "notes_on_the_results": {"notes": ["With 2% less and more volume (steps of 0.02 in ln V), and the shape and atoms relaxed, the pressure changes by +0.63 and −0.48 GPa, which is a bulk modulus of 27.7 GPa. Each 1% of volume changes a by 0.14% and c by 0.73%.", "The r²SCAN+rVV10 gap changes by −21 meV when squeezed and by +26 meV when stretched, so dE/d ln V is 1.18 eV and dE/dP is −42.4 meV per GPa.", "The least direct gap changes by −19 meV when squeezed and by +23 meV when stretched, so its dE/d ln V is 1.05 eV and its dE/dP is −37.8 meV per GPa.", "The remaining notes are on the crystal's structure and ground state.", "At its size, the gap in r²SCAN+rVV10 is typically 20 to 40% too narrow, by our tests, and can be under half the real one."]}, "run_times": {"this_property": ["r²SCAN+rVV10 relaxation in a fixed cell, 5 runs (8 atoms, 196 k-points): from 3 s (1 step) to 22 s (5 steps) on 16 vCPUs, summing to 45 s.", "r²SCAN+rVV10 single point with band energies, 3 runs (8 atoms, 49 k-points, bands at 26 k-points): 13 s each on 4 vCPUs (Intel Xeon), summing to 39 s.", "Together these used 15 vCPU-minutes."]}}